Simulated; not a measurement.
{"formula": "Sc2Fe3Co", "space_group": "R-3m", "property": "plasma frequency and Fermi velocity", "method": {"name": "r²SCAN", "program": "The DFT code and BoltzTraP2 26.3.1", "known_error": "In our tests on 28 metals, its plasma frequencies missed the measured ones by 13% in the median and were mostly too high, most of all in the magnets Fe and FeSn, at 1.7 and 2.6 times the measured."}, "notes": ["BoltzTraP2 interpolated the bands from 670 irreducible k-points. The sums over the Fermi surface are at 300 K, without spin–orbit coupling. The plasma frequency is Drude's, unscreened. All electrons are taken to have one mean free path λ, which isn't calculated. Correlations that make electrons heavier are left out.", "These are the figures of the magnetic order that is given, and can change much with that order.", "The remaining notes are on the crystal's structure and ground state.", "r²SCAN can give a metal moments that are too large, or that the real one lacks, and can choose the wrong order."], "values": {"plasma_frequency_eV": 3.63, "rms_fermi_velocity_1e5_m_per_s": 4.75, "resistivity_times_mean_free_path_1e-16_ohm_m2": 19.9, "lowest_plasma_frequency_eV": 3.6, "highest_plasma_frequency_eV": 3.69, "resistivity_times_mean_free_path_along_best_axis_1e-16_ohm_m2": 19.3, "resistivity_times_mean_free_path_along_worst_axis_1e-16_ohm_m2": 20.3, "spin_polarisation_of_current_percent": 48}, "structure": {"cell": {"a": 4.996, "c": 12.058}, "sites": [["Sc", "6c", 0, 0, 0.3748], ["Fe", "9d", 0.5, 0, 0.5], ["Co", "3a", 0, 0, 0]], "relaxed_in": "r²SCAN", "starting_structure": "a calculated one from the Alexandria database"}, "ground_state": {"method": "r²SCAN", "program": "dft", "energy_above_hull_meV_per_atom": 0, "magnetic_order": "ferrimagnetic"}, "notes_on_the_results": {"notes": ["The plasma frequency is 3.60 eV in the ab plane and 3.69 along c, with a root mean square of 3.63.", "The resistivity times λ is 20.3 × 10⁻¹⁶ Ω m² in the ab plane and 19.3 along c, with a harmonic mean of 19.9.", "The mean plasma frequency is 3.12 eV for the majority spin and 1.86 eV for the minority spin, which add in squares. In these sums the two spins have 0.13 and 0.19 states per eV and atom, with root-mean-square velocities of 6.45 and 3.14 × 10⁵ m/s. With one relaxation time, the current's spin polarisation is 48%, in favour of the majority spin."]}, "run_times": {"this_property": ["r²SCAN single point with band energies, 5 runs (6 atoms, 1,024 k-points, spin-polarised): from 8 s (bands at 111 k-points) to 19 s (bands at 670 k-points) on 16 vCPUs (AMD EPYC), summing to 72 s.", "BoltzTraP2, band interpolation and Boltzmann transport, 3 runs (6 atoms, 9 bands): from 8 s (111 irreducible k-points) to 11 s (670 irreducible k-points) on 4 vCPUs (AMD EPYC), summing to 28 s.", "Together these used 21 vCPU-minutes."]}}